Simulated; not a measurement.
{"formula": "La4PtGa3", "space_group": "Pmm2", "property": "Bader charges", "method": {"name": "r²SCAN, with Bader's analysis of the density", "program": "our DFT code", "known_error": "In our tests on over 100 crystals, our DFT code's and VASP's mean charges of an element differed by 0.01 e in the median, and by about 0.3 e at most, in perchlorates, where our DFT code's match a calculation with all the electrons."}, "notes": ["Sites are numbered by element in the order of the structure's list, and are given only where an element's atoms differ by 0.05 e or more.", "A Bader charge is not an oxidation state: in a salt it's usually smaller, and in an alloy it also counts how the atoms share the space.", "Our own script averages the atoms' charges, and gives any maximum of the density on a bond between two like atoms of a non-metal or metalloid to those atoms.", "Electrons between the atoms, as in an electride, count as an atom's unless the density has a maximum there.", "The values leave out spin–orbit coupling."], "values": {"mean_charges_e": {"La": 1.29, "Pt": -1.77, "Ga": -1.12}, "charges_of_unlike_sites_e": {"La1": 1.26, "La2": 1.28, "La3": 1.25, "La4": 1.35, "Ga1": -1.21, "Ga2": -0.93, "Ga3": -1.23}, "mean_basin_volumes_Å3": {"La": 25.8, "Pt": 30.9, "Ga": 27.8}}, "structure": {"cell": {"a": 4.37, "b": 4.532, "c": 10.981}, "sites": [["La", "1a", 0, 0, 0], ["La", "1b", 0, 0.5, 0.4784], ["La", "1c", 0.5, 0, 0.7056], ["La", "1d", 0.5, 0.5, 0.208], ["Pt", "1a", 0, 0, 0.2736], ["Ga", "1b", 0, 0.5, 0.7797], ["Ga", "1c", 0.5, 0, 0.4127], ["Ga", "1d", 0.5, 0.5, 0.9189]], "relaxed_in": "r²SCAN", "starting_structure": "a calculated one from the Alexandria database"}, "ground_state": {"method": "r²SCAN", "program": "our DFT code", "energy_above_hull_meV_per_atom": 39, "magnetic_order": "none"}, "run_times": {"this_property": ["Our DFT code, r²SCAN single point with Bader charges (8 atoms, 384 k-points): 54 s on 4 vCPUs (AMD EPYC)."]}}